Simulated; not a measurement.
{"formula": "TaW4Ge2Si8", "space_group": "I4/mmm", "property": "relaxed structure and formation energy", "method": {"name": "r²SCAN", "program": "our DFT code", "known_error": "On alloys and other crystals with few anions or none in our tests, it missed measured formation enthalpies by 0.05 eV per atom and volumes by 1.5% on average. Its competing phases and elements may have used any of our builds. Put on one zero, their energies agreed within 0.13 meV per atom in nine of ten, but about one magnetic run in fifty ended in another state."}, "notes": ["A learned potential took the relaxation's first steps, and DFT finished it. No distortion of lower symmetry was looked for, except any that an order of spins or orbitals brings, so the crystal may be unstable against one.", "The values with spin–orbit coupling rest on a further run, with no atom moved. All the others leave it out. In our tests on six compounds, our DFT code and VASP differed by 0.01 eV per atom on average in the coupling's effect on the formation energy.", "The hull is built from a list of measured and predicted phases of these elements, in the same method. Most of those were relaxed by a learned potential and then loosely by DFT, which in a few left the potential's cell as it was.", "In our tests the cohesive energies of 22 transition metals missed by 0.4 eV per atom on average, and a compound carries its elements' errors in proportion.", "The states at the Fermi level are averaged over about 0.1 eV.", "A label such as W1 counts that element's sites, in the structure's order.", "Our list of phases has no other structure of this formula, so none was compared."], "structure": {"cell": {"a": 3.239, "c": 39.79}, "sites": [["Ta", "2a", 0, 0, 0], ["W", "4e", 0, 0, 0.2011], ["W", "4e", 0, 0, 0.3965], ["Ge", "4e", 0, 0, 0.4644], ["Si", "4e", 0, 0, 0.0707], ["Si", "4e", 0, 0, 0.1355], ["Si", "4e", 0, 0, 0.2666], ["Si", "4e", 0, 0, 0.3313]], "relaxed_in": "r²SCAN", "before_relaxation": {"source": "a calculated one, made by putting other elements into a structure from the Materials Project or the Crystallography Open Database and relaxing it with the learned potential PET-OMat", "space_group": "I4/mmm", "cell": {"a": 3.26, "c": 40.046}, "sites": [["Ta", "2a", 0, 0, 0], ["W", "4e", 0, 0, 0.2011], ["W", "4e", 0, 0, 0.3965], ["Ge", "4e", 0, 0, 0.4644], ["Si", "4e", 0, 0, 0.0707], ["Si", "4e", 0, 0, 0.1355], ["Si", "4e", 0, 0, 0.2666], ["Si", "4e", 0, 0, 0.3313]]}}, "values": {"formation_energy_eV_per_atom": -0.25, "energy_above_hull_meV_per_atom": 55, "cohesive_energy_eV_per_atom": 5.91, "band_gap_eV": 0.0, "states_at_fermi_level_per_eV_per_atom": 0.15, "unenhanced_sommerfeld_coefficient_mJ_per_K2_per_mol_of_atoms": 0.35, "density_g_per_cm3": 10.23, "volume_Å3_per_atom": 13.92, "magnetic_order": "none", "formation_energy_with_spin_orbit_eV_per_atom": -0.231, "band_gap_with_spin_orbit_eV": 0.0, "states_at_fermi_level_with_spin_orbit_per_eV_per_atom": 0.15, "dimensions_of_bonding": 3, "is_polar": false, "nearest_neighbours_Å": {"Si–Si": 2.57, "W–Si": 2.6, "Ge–Si": 2.68, "Ta–Ge": 2.69}, "neighbours": {"Ta": "8 Ge at 2.69 Å, 2 Si at 2.81 Å and 4 Ta at 3.24 Å", "W1": "10 Si (2 at 2.61 and 8 at 2.63 Å) and 4 W at 3.24 Å", "W2": "9 Si (1 at 2.60, 4 at 2.62 and 4 at 2.63 Å), 1 Ge at 2.70 Å and 4 W at 3.24 Å", "Ge": "4 Si at 2.68 Å, 4 Ta at 2.69 Å, 1 W at 2.70 Å and 1 Ge at 2.83 Å", "Si1": "1 Si at 2.58 Å, 4 W at 2.63 Å, 4 Ge at 2.68 Å and 1 Ta at 2.81 Å", "Si2, Si3 and Si4": "5 Si at 2.57 to 2.65 Å and 5 W at 2.60 to 2.63 Å"}, "lowest_mixture_of_other_formulas": [{"formula": "WSi2", "space_group": "I4/mmm", "share_of_atoms": 0.725, "formation_energy_eV_per_atom": -0.312, "structure_is_from": "the Materials Project"}, {"formula": "Ge", "share_of_atoms": 0.133}, {"formula": "TaWSi", "space_group": "P-62m", "share_of_atoms": 0.075, "formation_energy_eV_per_atom": -0.449, "structure_is_from": "our own calculations"}, {"formula": "Ta5Si3", "space_group": "I4/mcm", "share_of_atoms": 0.067, "formation_energy_eV_per_atom": -0.669, "structure_is_from": "the Materials Project"}], "energy_above_that_mixture_meV_per_atom": 55}, "notes_on_the_results": {"notes": ["The formation energy is relative to bcc Ta, bcc W, diamond Ge and diamond Si.", "No lower state came from starting with parallel or opposed spins."]}, "run_times": {"relaxation_and_ground_state": ["The learned potential PET-MAD, first guess at the structure, which DFT may not use (15 atoms): 17 s on 4 vCPUs (AMD EPYC).", "Our DFT code, r²SCAN single point, 8 runs (15 atoms): from 8 s (256 k-points, light settings) to 19 s (484 k-points) on 4 vCPUs (AMD EPYC), summing to 98 s.", "Our DFT code, r²SCAN single point, 3 runs (30 atoms, spin-polarised, light settings): from 17 s (128 k-points) to 37 s (196 k-points) on 16 vCPUs (AMD EPYC), summing to 75 s.", "Our DFT code, r²SCAN relaxation (15 atoms, 225 k-points, 6 steps): 12 s on 16 vCPUs (AMD EPYC).", "Our DFT code, r²SCAN single point with band energies (15 atoms, 225 k-points, bands at 117 k-points): 8 s on 16 vCPUs (AMD EPYC).", "Our DFT code, r²SCAN single point with density of states (15 atoms, 81 k-points, 648-point k-mesh for the density of states): 16 s on 4 vCPUs (AMD EPYC).", "Our DFT code, r²SCAN+SOC single point with density of states (15 atoms, 81 k-points, 648-point k-mesh for the density of states): 20 s on 16 vCPUs (AMD EPYC).", "Together these used 39 vCPU-minutes."]}}